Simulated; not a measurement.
{"series": "Selective deposition: a molecule's loss from a layer of SiMe₂(tBu)(NMe₂) [(tert-butyl)(dimethylamino)dimethylsilane] on each surface, by heat", "what_changes": "the surface", "about": "These values are gathered from the members' own records, and the series may have further members that aren't given here. A pair of members is compared in the methods that have both. The methods disagree on it if two put it in opposite orders, each by more than any stated margin, and it's otherwise too close to tell if one is within that margin. Signs are counted likewise. A percentage is null where the mean size is within the margin. Agreement between methods doesn't show that they're right.", "quantities": [{"quantity": "the energy of the fastest reaction's top, from the reactants, in eV", "methods_and_checks": ["Each member is the first loss from one small, full layer, of a molecule from its better-held half (or of the nearest pairs, for a disulfide). A molecule's going back as it came is left out of the losses by heat. Which sorts were searched depends on what lies near those molecules, such as a proton of the face's, so a difference between members may be their packings' doing. A lower path, or another reaction altogether, may exist. Plane-wave PAW DFT on slabs in the DFT code. Learned potentials proposed the structures, r²SCAN+rVV10 converged them, and any other method is a single point on those. Energies have no zero-point terms. The fastest of the searched reactions is taken for each member, by transition-state theory at 250 °C and 10 Pa, so its sort can change along the series. No rate can exceed the gas's collisions with a site. A star marks what is bound to the surface, and an amorphous face is one small patch, whose sites may not be typical. A product can fall back until its by-product leaves, or until a further step uses it up, which is assumed to take a second. An H atom that splits off an arriving molecule on a metal is assumed not to return. This method's transition states missed our check against measurements: r²SCAN+rVV10 put 18 of 19, mostly of small molecules on silicon and metals, lower against the gas than experiments do, and was off by 0.38 eV on average (76% of their mean size, or 3.7 decades in a rate at 250 °C), and rev-vdW-DF2 by 0.30 eV (59%). A second check judged r²SCAN+rVV10's mean errors by pass marks that we fixed beforehand. Its measurements are mostly of small molecules, and its desorptions mostly of weakly bound ones, near 200 K. The 55 free-energy barriers to desorption from metals were 22% off, mostly too high, which passes, but is no better than guessing one value for all (rev-vdW-DF2 was 30% off, mostly too low, and misses). Without Au and Ag r²SCAN+rVV10's error is 32%, which would miss. The 31 on bare oxides and graphite were 18% off, which passes (rev-vdW-DF2 was 29% off, and misses). The 20 prefactors of desorption were 1.5 decades off, mostly too high, which only just passes, but is no better than guessing one value for all. The 16 free-energy barriers to a first reaction on metals were 26% off, mostly too low, which misses (rev-vdW-DF2 was 26% off, mostly too low, and misses). The 14 free-energy barriers to a layer's decomposition on metals were 51% off, mostly too high, which misses, and is no better than guessing one value for all (rev-vdW-DF2 was 50% off, and misses). The worst was four times too high, in a perfect layer that left its fragments no free site, and 3 more layers gave no value. The 10 chances that a precursor reacts at a collision were 4.2 decades off, too high in 8, which misses, and is no better than guessing one value for all (rev-vdW-DF2 was 4.0 decades off, too high in 8, and misses). About half of those references are our estimates from the dose that saturates a face, whereas the calculation is for its best site. The 12 chances that H₂ or CH₄ reacts at a collision with a metal were 1.6 decades off, too high in 12, which passes (rev-vdW-DF2 was 1.0 decades off, too high in 10, and passes). The 43 full layers' densities were 27% off, which misses. On metals the outcome was right for 42 of 43 molecules that react on heating, and 18 of 27 that leave whole, which misses. Another 5 of its slowest cases hadn't ended. No rate was checked for a precursor of Mo, Ru or Hf, on a native oxide, or for any precursor on a layer. These are calculated steps on ideal slabs, and no forecast of whether or where a film grows, even where the methods agree. A rule that we built on such steps called 22 of 50 published cases of selective deposition rightly (44%), where always saying “no selectivity” gets 25."], "members": [{"member": "amorphous SiO₂ with 4.1 OH per nm²", "note": "C₆H₁₅OSi* + H* → C₆H₁₆OSi. In r²SCAN+rVV10 its products lie 1.12 eV above that top, which can matter more to its rate. The layer is crowded, in that its weakest molecule gains 0.4 eV less than a lone one in r²SCAN+rVV10. Any one molecule's loss can relieve that, so a fast loss may only thin the layer.", "r²SCAN+rVV10": 1.37, "rev-vdW-DF2": 1.25, "optB88-vdW": 1.28, "HSE06-D3(BJ)": 1.42, "ωB97M-V": 1.37}, {"member": "bare Mo(110)", "note": "C₈H₂₀NSi* → CH₂* + C₇H₁₈NSi*. Its cell is the wider one. In C₈H₂₀NSi* → CH₂* + C₇H₁₈NSi* nothing was followed to the gas. Its products lie where the path ended, which may be far above their lowest places. So the molecule may decompose nearly as fast as it crosses that top. Only the scission of one of each molecule's Si–C bonds was searched. Its other bonds may part far sooner.", "r²SCAN+rVV10": 0.39, "rev-vdW-DF2": 0.36, "optB88-vdW": 0.45}, {"member": "bare Ru(0001)", "note": "C₈H₂₀NSi* → CH₂* + C₇H₁₈NSi*. Its cell is the wider one. In C₈H₂₀NSi* → CH₂* + C₇H₁₈NSi* nothing was followed to the gas. Its products lie where the path ended, which may be far above their lowest places. So the molecule may decompose nearly as fast as it crosses that top. Only the scission of one of each molecule's Si–C bonds was searched. Its other bonds may part far sooner.", "r²SCAN+rVV10": 0.5, "rev-vdW-DF2": 0.49, "optB88-vdW": 0.53}, {"member": "bare W(110)", "note": "C₈H₂₀NSi* → CH₂* + C₇H₁₈NSi*. Its cell is the wider one. In C₈H₂₀NSi* → CH₂* + C₇H₁₈NSi* nothing was followed to the gas. Its products lie where the path ended, which may be far above their lowest places. So the molecule may decompose nearly as fast as it crosses that top. Only the scission of one of each molecule's Si–C bonds was searched. Its other bonds may part far sooner.", "r²SCAN+rVV10": 0.39, "rev-vdW-DF2": 0.45, "optB88-vdW": 0.61}], "agreement": {"margin": 0.03, "all methods": {"on_each_member's_sign": {"agree": 4, "disagree": 0}, "on_each_pair's_order": {"agree": 4, "disagree": 1, "too_close_to_tell": 1}}, "rev-vdW-DF2 against r²SCAN+rVV10": {"on_each_member's_sign": {"agree": 4, "disagree": 0}, "on_each_pair's_order": {"agree": 5, "disagree": 0, "too_close_to_tell": 1}, "mean_difference": -0.025, "mean_absolute_difference_as_percent_of_the_mean_size": 8.3, "mean_absolute_difference_in_changes_between_members_as_percent_of_their_mean_size": 18.4}, "optB88-vdW against r²SCAN+rVV10": {"on_each_member's_sign": {"agree": 4, "disagree": 0}, "on_each_pair's_order": {"agree": 4, "disagree": 1, "too_close_to_tell": 1}, "mean_difference": 0.055, "mean_absolute_difference_as_percent_of_the_mean_size": 15.1, "mean_absolute_difference_in_changes_between_members_as_percent_of_their_mean_size": 31.5}}}]}